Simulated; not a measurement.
{"formula": "CaAu2Sb2", "space_group": "P2_1/m", "property": "relaxed structure and formation energy", "method": {"name": "r²SCAN+rVV10", "program": "dft"}, "notes": ["The values with spin–orbit coupling rest on a further run, with no atom moved. All the others leave it out.", "The hull is built from a list of measured and predicted phases of these elements, in the same method. Most of those were relaxed by a learned potential and then loosely by DFT, which in a few left the potential's cell as it was.", "In our tests the cohesive energies of 22 transition metals missed by 0.4 eV per atom on average, and a compound carries its elements' errors in proportion.", "The states at the Fermi level are averaged over about 0.1 eV.", "A label such as Au1 counts that element's sites, in the structure's order.", "The formation energy is relative to fcc Ca, fcc Au and rhombohedral Sb."], "values": {"formation_energy_eV_per_atom": -0.5, "energy_above_hull_meV_per_atom": 62, "cohesive_energy_eV_per_atom": 3.59, "band_gap_eV": 0.0, "states_at_fermi_level_per_eV_per_atom": 0.17, "unenhanced_sommerfeld_coefficient_mJ_per_K2_per_mol_of_atoms": 0.41, "density_g_per_cm3": 9.05, "volume_Å3_per_atom": 24.87, "magnetic_order": "none", "formation_energy_with_spin_orbit_eV_per_atom": -0.502, "band_gap_with_spin_orbit_eV": 0.0, "states_at_fermi_level_with_spin_orbit_per_eV_per_atom": 0.18, "dimensions_of_bonding": 3, "is_polar": false, "nearest_neighbours_Å": {"Au–Sb": 2.65, "Ca–Au": 3.0}, "neighbours": {"Ca": "4 Au (1 at 3.00, 2 at 3.04 and 1 at 3.68 Å) and 3 Sb (2 at 3.26 and 1 at 3.39 Å) [2 more Sb at 3.72 Å]", "Au1": "4 Sb (2 at 2.65 and 2 at 3.01 Å, the nearest two 168° apart) and 2 Ca at 3.04 Å", "Au2": "4 Sb (2 at 2.71, 1 at 2.99 and 1 at 3.07 Å), 2 Au at 2.82 Å and 2 Ca at 3.00 and 3.68 Å", "Sb1": "5 Au at 2.65 to 3.07 Å and 2 Ca at 3.26 Å [2 more Ca at 3.72 Å]", "Sb2": "3 Au (1 at 2.65 and 2 at 3.01 Å), 2 Sb at 3.03 Å and 1 Ca at 3.39 Å [1 more Ca at 3.92 Å]"}, "lowest_mixture_of_other_formulas": [{"formula": "CaAuSb", "space_group": "P6_3mc", "share_of_atoms": 0.6, "formation_energy_eV_per_atom": -0.91, "structure_is_from": "OQMD"}, {"formula": "AuSb2", "space_group": "Pa-3", "share_of_atoms": 0.3, "formation_energy_eV_per_atom": -0.055, "structure_is_from": "the Materials Project"}, {"formula": "Au", "share_of_atoms": 0.1}], "energy_above_that_mixture_meV_per_atom": 62}, "structure": {"cell": {"a": 4.708, "b": 4.577, "c": 11.552, "beta": 92.3}, "sites": [["Ca", "2e", 0.2367, 0.25, 0.2661], ["Au", "2e", 0.443, 0.25, 0.8417], ["Au", "2e", 0.654, 0.25, 0.4692], ["Sb", "2e", 0.181, 0.25, 0.6344], ["Sb", "2e", 0.8, 0.25, 0.0251]], "relaxed_in": "r²SCAN+rVV10", "before_relaxation": {"source": "a calculated one from the Alexandria database", "space_group": "P2_1/m", "cell": {"a": 4.795, "b": 4.622, "c": 11.686, "beta": 92.35}, "sites": [["Ca", "2e", 0.2426, 0.25, 0.2743], ["Au", "2e", 0.4485, 0.25, 0.8416], ["Au", "2e", 0.666, 0.25, 0.4755], ["Sb", "2e", 0.184, 0.25, 0.6346], ["Sb", "2e", 0.8017, 0.25, 0.0261]]}}, "notes_on_the_results": {"notes": ["DFT reaches this structure both by itself and after a learned potential has taken the relaxation's first steps. No distortion of lower symmetry was looked for, except any that an order of spins or orbitals brings, so the crystal may be unstable against one.", "No lower state came from starting with parallel spins.", "Its electrons could fill whole bands, but these overlap the next by at least 1.06 eV."], "on_the_method": {"known_error": "On compounds with a large volume per atom in our tests, it missed measured formation enthalpies by 0.06 eV per atom and volumes by 1.7% on average. Its competing phases and elements may have used any of our builds. Put on one zero, their energies agreed within 0.13 meV per atom in nine of ten, but about one magnetic run in fifty ended in another state."}}, "run_times": {"relaxation_and_ground_state": ["The learned potential PET-MAD, first guess at the structure, which DFT may not use (10 atoms): 22 s on 4 vCPUs (AMD EPYC).", "r²SCAN+rVV10 single point, 3 runs (10 atoms): from 13 s (40 k-points, spin-polarised) to 15 s (120 k-points, light settings) on 4 vCPUs (AMD EPYC), summing to 42 s.", "r²SCAN+rVV10 single point, 3 runs (10 atoms): from 9 s (120 k-points, spin-polarised, light settings) to 10 s (384 k-points) on 16 vCPUs (AMD EPYC), summing to 29 s.", "r²SCAN+rVV10 relaxation, 2 runs (10 atoms): 12 s (60 k-points, 6 steps) and 23 s (168 k-points, 10 steps) on 16 vCPUs (AMD EPYC).", "r²SCAN+rVV10 single point with band energies (10 atoms, 196 k-points, bands at 254 k-points): 17 s on 16 vCPUs (AMD EPYC).", "r²SCAN+rVV10 single point with density of states (10 atoms, 96 k-points, 768-point k-mesh for the density of states): 20 s on 16 vCPUs (AMD EPYC).", "r²SCAN+rVV10+SOC single point with density of states (10 atoms, 96 k-points, 768-point k-mesh for the density of states): 63 s on 16 vCPUs (AMD EPYC).", "Together these used 48 vCPU-minutes."]}}